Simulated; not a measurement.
{"formula": "C13H21NaO4", "space_group": "P1", "property": "band gap", "method": {"name": "HSE06, without phonons or spin–orbit coupling, but for the values that name the coupling", "program": "dft"}, "notes": ["Coordinates of k are in the reciprocal axes of the conventional cell."], "caution": "The crystal's structure or ground state is in some doubt; see the notes after the results.", "structure": {"cell": {"a": 5.64, "b": 5.942, "c": 23.288, "alpha": 93.11, "beta": 93.32, "gamma": 118.31}, "sites": [["Na", "1a", -0.0284, 0.0068, -0.0002], ["Na", "1a", 0.3734, 0.2493, 0.1198], ["H", "1a", 0.0047, 0.5164, 0.0071], ["H", "1a", 0.002, 0.4262, 0.07], ["H", "1a", 0.005, 0.7767, 0.8061], ["H", "1a", 0.0255, 0.0141, 0.2028], ["H", "1a", 0.1175, 0.1047, 0.2775], ["H", "1a", 0.2727, 0.8385, 0.6004], ["H", "1a", 0.246, 0.3393, 0.6079], ["H", "1a", 0.3376, 0.2903, 0.2279], ["H", "1a", 0.3385, 0.1571, 0.4503], ["H", "1a", 0.3759, 0.0572, 0.7004], ["H", "1a", 0.3193, 0.0263, 0.8817], ["H", "1a", 0.4106, 0.2033, 0.7896], ["H", "1a", 0.4664, 0.4917, 0.6712], ["H", "1a", 0.3599, 0.7692, 0.1142], ["H", "1a", 0.5114, 0.9184, 0.5156], ["H", "1a", 0.4574, 0.8697, 0.0548], ["H", "1a", 0.4477, 0.4838, 0.0076], ["H", "1a", 0.5494, 0.3215, 0.6184], ["H", "1a", 0.518, 0.7096, 0.2555], ["H", "1a", 0.5509, 0.7661, 0.4524], ["H", "1a", 0.5533, 0.3639, 0.403], ["H", "1a", 0.5813, 0.548, 0.8681], ["H", "1a", 0.6009, 0.331, 0.0225], ["H", "1a", 0.7283, 0.4153, 0.5286], ["H", "1a", 0.728, 0.0545, 0.334], ["H", "1a", 0.828, 0.9367, 0.5054], ["H", "1a", 0.7731, 0.16, 0.8472], ["H", "1a", 0.7417, 0.4801, 0.317], ["H", "1a", 0.8044, 0.2418, 0.9221], ["H", "1a", 0.7726, 0.2291, 0.242], ["H", "1a", 0.8323, 0.9694, 0.895], ["H", "1a", 0.8806, 0.2007, 0.4233], ["H", "1a", 0.9461, 0.5955, 0.4775], ["H", "1a", 0.7852, 0.9266, 0.1013], ["H", "1a", 0.8645, 0.1004, 0.6729], ["H", "1a", 0.8337, 0.4295, 0.7269], ["H", "1a", 0.8947, 0.8935, 0.7203], ["H", "1a", 0.961, 0.8427, 0.5948], ["H", "1a", 1.0418, 0.4196, 0.5234], ["H", "1a", 0.9019, 0.7475, 0.1153], ["H", "1a", 0.9538, 0.8274, 0.3962], ["H", "1a", 1.0218, 0.6624, 0.646], ["C", "1a", 0.0086, 0.0802, 0.7032], ["C", "1a", -0.0151, 0.3444, 0.2343], ["C", "1a", -0.0008, 0.4555, 0.7576], ["C", "1a", -0.018, 0.4536, 0.1763], ["C", "1a", 0.1153, 0.841, 0.6252], ["C", "1a", 0.0791, 0.8015, 0.3656], ["C", "1a", 0.1104, 0.291, 0.7518], ["C", "1a", 0.0958, 0.6519, 0.8022], ["C", "1a", 0.1138, 0.5657, 0.2812], ["C", "1a", 0.1245, 0.1783, 0.2353], ["C", "1a", 0.2322, 0.0745, 0.6695], ["C", "1a", 0.3202, 0.3285, 0.7927], ["C", "1a", 0.3087, 0.6918, 0.8421], ["C", "1a", 0.3831, 0.3212, 0.6403], ["C", "1a", 0.3574, 0.9662, 0.3716], ["C", "1a", 0.3363, 0.8018, 0.9471], ["C", "1a", 0.3922, 0.7331, 0.2864], ["C", "1a", 0.4178, 0.5246, 0.8372], ["C", "1a", 0.4212, 0.9118, 0.8893], ["C", "1a", 0.4887, 0.1773, 0.4202], ["C", "1a", 0.511, 0.9291, 0.3308], ["C", "1a", 0.6518, 0.9367, 0.4833], ["C", "1a", 0.7338, 0.1833, 0.4541], ["C", "1a", 0.7259, 0.0807, 0.8888], ["C", "1a", 0.8705, 0.4169, 0.4983], ["C", "1a", 0.9589, 0.6052, 0.321], ["O", "1a", 0.0946, 0.7285, 0.957], ["O", "1a", 0.1683, 0.4885, 0.1441], ["O", "1a", 0.4212, 0.3214, 0.0212], ["O", "1a", 0.4807, 0.9244, 0.0962], ["O", "1a", 0.508, 0.7854, 0.9816], ["O", "1a", 0.7974, 0.509, 0.1641], ["O", "1a", 0.9207, 0.3665, 0.0302], ["O", "1a", 0.942, 0.9006, 0.095]], "relaxed_in": "r²SCAN+rVV10", "starting_structure": "a measured one from the Crystallography Open Database"}, "values": {"band_gap_eV": 5.23, "gap_type": "direct", "valence_top_at": "zone-boundary point k = (0, 0.5, 0)", "conduction_bottom_at": "zone-boundary point k = (0, 0.5, 0)", "least_direct_gap_eV": 5.23, "band_gap_with_spin_orbit_eV": 5.23}, "ground_state": {"method": "r²SCAN+rVV10", "program": "dft", "energy_above_hull_meV_per_atom": 70, "band_gap_eV": 4.4, "magnetic_order": "none"}, "notes_on_the_results": {"notes": ["Spin–orbit coupling doesn't change the gap in r²SCAN on this structure, and so is taken not to change HSE06's.", "The remaining notes are on the crystal's structure and ground state.", "The crystal's relaxation moved far from the starting structure.", "Its volume ends 7% smaller than in the measured structure from which it began. The calculation leaves out thermal and zero-point expansion."], "on_the_method": {"known_error": "In our tests on crystals other than halides to which it gave 4 to 6 eV, HSE06 missed 14 measured band gaps by 0.4 eV on average, nearly always too narrow, and 28 edges of absorption by as much, either way."}}, "run_times": {"this_property": ["HSE06 single point with band energies (78 atoms, 16 k-points, bands at 4 k-points): 75 s on 32 vCPUs (AMD EPYC).", "r²SCAN single point, 2 runs (78 atoms): 19 s (16 k-points) and 55 s (70 k-points) on 16 vCPUs (AMD EPYC).", "r²SCAN single point with band energies, 2 runs (78 atoms, 16 k-points): 39 s (bands at 35 k-points) and 58 s (bands at 86 k-points) on 16 vCPUs (AMD EPYC).", "r²SCAN+SOC single point with band energies (78 atoms, 16 k-points, with a search for the band edges over many further k-points): 3.9 min on 16 vCPUs (AMD EPYC).", "Together these used 2.5 vCPU-hours.", "Of these, the runs added for a study of the band edges with spin–orbit coupling (methods run: r²SCAN, r²SCAN+SOC) used 1.8 vCPU-hours.", "A calculation may also rest on runs that weren't added for it."]}}